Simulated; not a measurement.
{"formula": "La(SeO4)F", "space_group": "C2/m", "property": "large polarons", "method": {"name": "r²SCAN, by Fröhlich's model and Feynman's solution of it, from the band masses, the Born charges and the vibrations at Γ", "program": "dft", "known_error": "In our tests on six simple semiconductors and halides, the electrons' coupling lay within 20% of the value that follows from measurements in five (listed by Devreese, arXiv:cond-mat/0004497) and was half of it in CuCl (whose measured phonon we took from memory), and holes, edges of d or f bands and compounds of Pb, Bi or Po weren't tested."}, "notes": ["Spin–orbit coupling is left out. Where an edge is made of the levels of Se, other than s levels, it can change that carrier's mass severalfold, and the other values change with the mass.", "Masses are in electron masses, at the polar phonons' energy from each band edge, and α is the Fröhlich coupling. The model leaves out short-range forces, which can trap a carrier whatever its α.", "Here k is in the reciprocal vectors of the cell that is given.", "The remaining notes are on the crystal's structure and ground state.", "The gap in r²SCAN is typically 20 to 30% too narrow, by our tests."], "values": {"electron_frohlich_coupling": null, "electron_polaron_binding_meV": null, "electron_polaron_mass_m_e": null, "hole_frohlich_coupling": 11.2, "hole_polaron_binding_meV": null, "hole_polaron_mass_m_e": null, "mean_longitudinal_polar_phonon_meV": 49}, "structure": {"cell": {"a": 9.522, "b": 7.518, "c": 6.933, "beta": 105.54}, "sites": [["La", "4i", 0.2081, 0, 0.1304], ["Se", "4i", 0.3503, 0, 0.726], ["O", "4i", 0.2475, 0, 0.4979], ["O", "4i", 0.4774, 0, 0.2639], ["O", "8j", 0.1898, 0.3291, 0.1462], ["F", "4i", 0.0257, 0, 0.827]], "relaxed_in": "r²SCAN", "starting_structure": "a calculated one from the Alexandria database"}, "ground_state": {"method": "r²SCAN", "program": "dft", "energy_above_hull_meV_per_atom": 17, "magnetic_order": "none"}, "notes_on_the_results": {"notes": ["ε∞ is 2.76 and ε₀ is 7.98, and 1/ε∞ − 1/ε₀, as a mean over directions, is 0.237. The longitudinal polar modes that screen most lie between 22 and 119 meV. One mean stands for them only roughly.", "Electrons, at Γ: the conductivity mass is 1.8, and α uses ⟨√m⟩² = 1.9. Summed over the polar modes, α is 5.60, and with a mean phonon of 49 meV the length √(ħ/2mω) is 6.5 Å. The polaron is bound by 302 meV, and its mass is 16. With the band's anisotropy, the coupling adds to the polaron's mass, to first order, as α = 7.31 would in a round band. By direction and band, the masses run from about 0.81 to 13 or more, so one mass stands for them only roughly. The polaron's binding and mass are unsure, since so strongly coupled a carrier may well trap itself and hop, which a large polaron's model doesn't describe. None of these numbers for the electrons counts as a value, since in r²SCAN another valley at the zone-boundary point k = (1, 0, 0), or a flat stretch of the band, lies within 0.05 eV of their edge, and the model leaves that out.", "Holes, at Γ: the conductivity mass is 6.9, and α uses ⟨√m⟩² = 7.1. Summed over the polar modes, α is 11.20, and with a mean phonon of 48 meV the length √(ħ/2mω) is 3.3 Å. The polaron is bound by 781 meV, and its mass is 2100. With the band's anisotropy, the coupling adds to the polaron's mass, to first order, as α = 14.60 would in a round band. By direction and band, the masses run from about 2.5 to 23 or more, so one mass stands for them only roughly. The polaron's binding and mass count as no value, since so strongly coupled a carrier may well trap itself and hop, which a large polaron's model doesn't describe. Many carriers would lie further from the edge than the band was followed, so the conductivity mass and the polaron's mass are rough.", "Each band within 0.12 eV of an edge is calculated out to 0.4 Å⁻¹ from it, and interpolated smoothly between the calculated directions. The conductivity mass is from the carriers' mean squared speed in those bands, by Boltzmann's weights. Their kT is set to two fifths of the phonons' energy, so that a parabolic band's current would be carried at that energy.", "For the coupling and the range of masses, a band is taken as a parabola in each direction, which understates α and the polaron's mass where it flattens further out. Where it doesn't reach the phonons' energy, the parabola is fitted where it comes nearest to that, and is rough. In the coupling, a split-off band counts by its Boltzmann factor at 300 K, or is left out if it's over 0.04 eV away and flat in some direction. A polaron's mass is the conductivity mass times the factor that Feynman's whole solution gives for the ellipsoid that best fits its band."]}, "run_times": {"this_property": ["r²SCAN DFPT Γ-point phonons, permittivity and Born charges with their ground state (14 atoms, 45 k-points, further k-points of its own for the field's response): 59 s on 16 vCPUs (Intel Xeon).", "r²SCAN single point with band energies (14 atoms, 45 k-points, bands at 105 k-points): 16 s on 16 vCPUs (AMD EPYC).", "r²SCAN single point with band energies, 3 runs (14 atoms, 45 k-points): from 11 s (bands at 20 k-points) to 21 s (bands at 35 k-points) on 4 vCPUs (Intel Xeon), summing to 52 s.", "Together these used 23 vCPU-minutes."]}}